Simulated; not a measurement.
{"formula": "BaMoF6", "space_group": "P-1", "property": "band gap and magnetic moments under pressure", "method": {"name": "r²SCAN+U (U = 2.7 eV on Mo), from cells of slightly less and more volume with the shape and atoms relaxed, at 0 K", "program": "dft", "known_error": "In our tests of r²SCAN on nine mostly stiff crystals without moments, the gap's dE/d ln V was on average 1.0 eV from the measured one and its dE/dP 7 meV per GPa, though a soft crystal's error per GPa can be many times that, and those tests say nothing of a magnet's slopes."}, "notes": ["The remaining notes are on the crystal's structure and ground state.", "The gap in r²SCAN+U may be too narrow, but a U on Mo or W can also open a gap in a crystal that is really a metal.", "r²SCAN+U can choose the wrong magnetic order, or give one to a crystal that really has none.", "With a U, an order of the d orbitals can distort a crystal far more than it really does."], "caution": "Some of these results are doubtful; see the notes after them.", "structure": {"cell": {"a": 4.779, "b": 4.976, "c": 5.019, "alpha": 96.97, "beta": 97.14, "gamma": 97.62}, "sites": [["Ba", "1a", 0, 0, 0], ["Mo", "1h", 0.5, 0.5, 0.5], ["F", "2i", 0.1662, 0.5687, 0.2698], ["F", "2i", 0.2682, 0.1707, 0.5674], ["F", "2i", 0.4355, 0.7395, 0.8339]], "relaxed_in": "r²SCAN+U (U = 2.7 eV on Mo)", "starting_structure": "a calculated one, made by putting other elements into a structure from the Materials Project or the Crystallography Open Database and relaxing it with the learned potential PET-OMat"}, "values": {"gap_slope_with_pressure_meV_per_GPa": -31.6, "gap_slope_with_log_volume_eV": 1.35, "least_direct_gap_slope_with_log_volume_eV": 0.89, "log_moment_slope_with_log_volume": 0.01, "hydrostatic_bulk_modulus_GPa": 42.7}, "ground_state": {"method": "r²SCAN+U", "program": "dft", "energy_above_hull_meV_per_atom": 0, "band_gap_eV": 2.0, "magnetic_order": "ferromagnetic", "kind_of_order_is_decided_in_this_method": false}, "notes_on_the_results": {"notes": ["With 2% less and more volume (steps of 0.02 in ln V), and the shape and atoms relaxed, in the same magnetic order, the pressure changes by +0.91 and −0.80 GPa, which is a bulk modulus of 42.7 GPa. Each 1% of volume changes a by 0.29%, b by 0.39% and c by 0.35%, and the angles too.", "The r²SCAN+U gap changes by −27 meV when squeezed and by +27 meV when stretched, so dE/d ln V is 1.35 eV and dE/dP is −31.6 meV per GPa.", "The least direct gap changes by −17 meV when squeezed and by +18 meV when stretched, so its dE/d ln V is 0.89 eV and its dE/dP is −20.7 meV per GPa.", "The integral of the spin density's size, which is 0.27 μB per atom, changes by −0.03% when squeezed and by +0.03% when stretched, so d ln m/d ln V is 0.01. The net moment doesn't change.", "A slope of under 1 eV in the volume is within the method's error, so even its sign is unsure.", "The remaining notes are on the crystal's structure and ground state.", "The crystal's relaxation began in space group R-3m with 8 atoms in the primitive cell, and didn't keep that symmetry.", "The magnetic order is undecided, since the lowest states are too close to rank with confidence.", "The gap depends on the order: in r²SCAN+U and on the same k-points, another state, with opposed spins and no net moment, has a gap that is 0.09 eV wider."]}, "run_times": {"this_property": ["r²SCAN+U relaxation in a fixed cell, 11 runs (8 atoms, 360 k-points, spin-polarised): from 15 s (1 step) to 66 s (6 steps) on 16 vCPUs (AMD EPYC), summing to 7.7 min.", "r²SCAN+U single point with band energies, 3 runs (8 atoms, 360 k-points, bands at 126 k-points, spin-polarised): 19 to 22 s each on 16 vCPUs (AMD EPYC), summing to 61 s.", "Together these used 2.3 vCPU-hours."]}}